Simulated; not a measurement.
{"formula": "ErNb6Sn5", "space_group": "R-3m", "property": "electric field gradients and quadrupole couplings", "method": {"name": "r²SCAN", "program": "our DFT code", "known_error": "In our tests on 74 crystals, 83 quadrupole couplings of various elements lay typically 10% from the measured ones, and within 25% four times in five, though small ones can be far off."}, "notes": ["The gradients are for atoms at rest. Vzz is the tensor's principal value of largest size. A coupling is the size of eQVzz/h, for the isotope's tabulated quadrupole moment Q (Stone, IAEA, INDC(NDS)-0833, 2021). A site's number counts its element's sites in the structure's order.", "Spin–orbit coupling is left out, which can move the gradients at and beside Sn. In our tests it moved some heavy elements' by next to nothing, and Bi's in Bi₂Se₃ by over half.", "In our tests on five metals of lanthanides with 4f in the core, each relaxed in both codes, our DFT code's and VASP's gradients at atoms other than the lanthanide and Pt differed by up to a quarter, and small ones and their asymmetries by more.", "Any hyperfine field from the 4f moments of Er is left out.", "The remaining notes are on the crystal's structure and ground state.", "Er is calculated as trivalent, with its 4f electrons held in the core, so their moment and levels are left out. Its PAW file is pslibrary's, regenerated with an added f projector that was set by agreement with VASP."], "caution": "Some of these results are doubtful; see the notes after them.", "structure": {"cell": {"a": 5.802, "c": 51.487}, "sites": [["Er", "6c", 0, 0, 0.0899], ["Nb", "18h", 0.1612, 0.8388, 0.4735], ["Nb", "18h", 0.1664, 0.8336, 0.2866], ["Sn", "6c", 0, 0, 0.0301], ["Sn", "6c", 0, 0, 0.1476], ["Sn", "6c", 0, 0, 0.2399], ["Sn", "6c", 0, 0, 0.3333], ["Sn", "6c", 0, 0, 0.4261]], "relaxed_in": "r²SCAN", "starting_structure": "a measured one from the Crystallography Open Database"}, "values": {"sites": {"Er": {"Vzz_1e21_V_per_m2": null}, "Nb1": {"Vzz_1e21_V_per_m2": -10.2, "asymmetry": 0.25, "Vzz_axis": "at 31° to its shortest bond (to Nb)", "isotope": "93Nb", "quadrupole_coupling_size_MHz": 79.1, "highest_NQR_line_MHz": 13.1}, "Nb2": {"Vzz_1e21_V_per_m2": -10.8, "asymmetry": 0.86, "Vzz_axis": "at right angles to c", "isotope": "93Nb", "quadrupole_coupling_size_MHz": 83.3, "highest_NQR_line_MHz": 13.0}, "Sn1": {"Vzz_1e21_V_per_m2": 8.9, "asymmetry": 0.0}, "Sn2": {"Vzz_1e21_V_per_m2": -1.15, "asymmetry": 0.0}, "Sn3": {"Vzz_1e21_V_per_m2": -21.2, "asymmetry": 0.0}, "Sn4": {"Vzz_1e21_V_per_m2": -25.8, "asymmetry": 0.0}, "Sn5": {"Vzz_1e21_V_per_m2": -21.0, "asymmetry": 0.0}}}, "ground_state": {"method": "r²SCAN", "program": "our DFT code", "energy_above_hull_meV_per_atom": 0, "magnetic_order_without_4f_moments": "none"}, "notes_on_the_results": {"notes": ["In 10²¹ V/m², Vzz comes out as −7.23 (asymmetry 0.00) at Er. That isn't given as a value, since the 4f electrons are frozen as a round shell, which leaves out their own gradient.", "By Löwdin's projections, Nb1's d orbitals hold 4.36 electrons, and dxy + dx²−y² − (dxz + dyz)/2 − dz² is −0.20, with z along the axis of Vzz; Nb2's d orbitals hold 4.37 electrons, and dxy + dx²−y² − (dxz + dyz)/2 − dz² is −0.18, with z along the axis of Vzz. These counts move charge from anions to cations, so they compare only between sites with like neighbours, and to about 0.03 electron. A positive imbalance makes Vzz more positive, but uneven p orbitals, which aren't counted, often outweigh it.", "At Sn1, Sn2, Sn3, Sn4 and Sn5, a coarser mesh of k-points may change the gradient by up to a quarter, or by 0.04 × 10²¹ V/m² where it is small.", "Where the asymmetry is near 1, Vzz's sign and axis say little."]}, "run_times": {"this_property": ["Our DFT code, r²SCAN single point with electric field gradients, 2 runs (24 atoms): 18 s (196 k-points) and 30 s (432 k-points) on 16 vCPUs (AMD EPYC).", "Our DFT code, r²SCAN single point (24 atoms, 196 k-points): 26 s on 16 vCPUs (AMD EPYC).", "Together these used 20 vCPU-minutes."]}}